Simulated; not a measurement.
{"formula": "Er5Co4Si14", "space_group": "P2_1/c", "property": "magnetic ground state among collinear orders", "method": {"name": "r²SCAN", "program": "our DFT code", "known_error": "On metals of V to Ni other than oxides and halides in our tests, it told rightly whether a magnet has a net moment or is an antiferromagnet in 82 of 96, made strong magnets' net moments 14% too large on average, and gave moments to 13 of 22 that have no magnetic order. Its competing phases and elements may have used any of our builds. Put on one zero, their energies agreed within 0.13 meV per atom in nine of ten, but about one magnetic run in fifty ended in another state."}, "notes": ["The moments are spins alone, and a site's is that within a sphere whose radius is about 0.4 of its atom's shortest bond.", "A label such as Er1 counts that element's sites, in the structure's order.", "The polarisation is averaged over about 0.1 eV.", "Moments that are too large can reverse the polarisation's sign, as they do in iron.", "Er is calculated as trivalent, with its 4f electrons held in the core, so their moment and levels are left out. Its PAW file is pslibrary's, regenerated with an added f projector that was set by agreement with VASP.", "In our tests r²SCAN made most magnetic metals' net moments too large, a few by over half. A weak moment can be several times too large, and even a large one may not be real."], "caution": "Some of these results are doubtful; see the notes after them.", "values": {"magnetic_order_without_4f_moments": "ferromagnetic", "kind_of_order_is_decided_in_this_method": false, "net_moment_without_4f_moments_μB_per_formula_unit": 1.34, "magnetisation_without_4f_moments_T": 0.043, "site_moments_without_4f_moments_μB": {"Er1": 0.04, "Co1": 0.66}, "spin_polarisation_at_fermi_level_percent_without_4f_moments": 20, "list_of_orders": [{"order": "parallel spins", "energy_meV_per_magnetic_atom": 0}, {"order": "spins opposed in none of the Co1–Co1 pairs at 4.29 Å and all at 12.33 Å", "energy_meV_per_magnetic_atom": 2.5}, {"order": "spins opposed in half of the Co1–Co1 pairs at 4.29 Å and none at 12.33 Å (0.5 μB on Co)", "energy_meV_per_magnetic_atom": 21}, {"order": "spins opposed in all of the Co1–Co1 pairs at 4.29 Å and none at 12.33 Å (0.5 μB on Co)", "energy_meV_per_magnetic_atom": 22}]}, "structure": {"cell": {"a": 12.331, "b": 7.755, "c": 7.686, "beta": 98.72}, "sites": [["Er", "2a", 0, 0, 0], ["Er", "4e", 0.3635, 0.2476, 0.3419], ["Er", "4e", 0.3638, 0.7491, 0.3391], ["Co", "4e", -0.0003, 0.1277, 0.6286], ["Co", "4e", 0.2483, -0.0002, 0.0601], ["Si", "4e", 0, 0.1638, 0.3364], ["Si", "4e", 0.1763, 0.2261, 0.5495], ["Si", "4e", 0.1764, 0.7259, 0.0373], ["Si", "4e", 0.1766, 0.0059, 0.7683], ["Si", "4e", 0.1769, 0.506, 0.8175], ["Si", "4e", 0.4388, 0.0003, 0.1077], ["Si", "4e", 0.4442, 0.0004, 0.614]], "relaxed_in": "r²SCAN", "starting_structure": "a measured one from the Crystallography Open Database"}, "ground_state": {"method": "r²SCAN", "program": "our DFT code", "energy_above_hull_meV_per_atom": 0}, "notes_on_the_results": {"notes": ["By their coarse meshes of k-points, the list's energies can be several meV off.", "The magnetic order is undecided, since the lowest states are too close to rank with confidence. One of them has opposed spins and no net moment, and the values are for another.", "This is the lowest state found from 15 collinear starts. The list's distances and energies, per magnetic atom, are from rougher runs with fewer k-points, on the structure relaxed from parallel spins. With the two compared states relaxed and with the full k-points, the best other state lies 2.8 meV per magnetic atom higher. The list leaves out further states, from +22 up. The atoms that count as magnetic here are half of the Co."]}}